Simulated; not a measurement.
{"formula": "C15H15MnN5O4", "space_group": "P-1", "property": "orbital make-up of the electronic states", "method": {"name": "r²SCAN+rVV10, with Löwdin's projections of the states", "program": "our DFT code", "known_error": "In our tests on 61 crystals, our DFT code and VASP agreed within 0.05 eV on a centre and 1 point on a share nine times in ten, but another choice of orbitals often changes a share by 10 to 60% of itself, and typically moves a centre by 0.1 eV, or by 0.3 for an early metal's d and 0.7 for a metal's p."}, "notes": ["Our DFT code projects the states on free atoms' orbitals, made orthogonal by Löwdin's method, and our own script averages over energy, so counts and shares are approximate.", "A shell's centre is the mean energy of the middle 80% of its filled states, over all its element's atoms, and its marks are the means around their 10% and 90% points. Its count includes its share of the bonds, so a formally empty shell has one too.", "Energies are from the valence-band top, and states are counted down to −12 eV. A shell may have gaps between its marks, so its centre is a mean and needn't be a level. Weight in a distant band can pull a mark far out, and the centre too.", "The shares of the highest filled and the lowest empty state are means over any states that are degenerate with them. Those within 0.3 eV can differ, since a flatter band nearby can outweigh that state.", "The rest of the states lies in shells that aren't named, such as most elements' outer s, or in no orbital, as between the atoms. Most metals' empty p shells aren't projected on, so their neighbours' counts and shares take in part of that weight.", "The remaining notes are on the crystal's structure and ground state.", "Without a U, the gap in r²SCAN+rVV10 of a compound with moments on an open d shell can be several times too narrow.", "r²SCAN+rVV10 can choose the wrong magnetic order, or give one to a crystal that really has none."], "caution": "Some of these results are doubtful; see the notes after them.", "values": {"filled_shells": {"Mn 3d": {"electrons_per_atom": 5.2, "centre_eV": -1.62, "lower_mark_eV": -4.2, "upper_mark_eV": -0.1}, "C 2p": {"electrons_per_atom": 2.6, "centre_eV": -5.89, "lower_mark_eV": -9.6, "upper_mark_eV": -2.2}, "O 2p": {"electrons_per_atom": 4.7, "centre_eV": -4.29, "lower_mark_eV": -8.0, "upper_mark_eV": -1.8}, "N 2p": {"electrons_per_atom": 3.3, "centre_eV": -5.82, "lower_mark_eV": -10.6, "upper_mark_eV": -2.0}, "H 1s": {"electrons_per_atom": 0.6, "centre_eV": -6.89, "lower_mark_eV": -10.3, "upper_mark_eV": -4.8}}, "shares_within_0.3_eV_of_the_valence_band_top_percent": {"Mn 3d": 61, "O 2p": 17, "N 2p": 11, "C 2p": 4, "H 1s": 1, "the rest": 6}, "shares_within_0.3_eV_of_the_conduction_band_bottom_percent": {"C 2p": 54, "N 2p": 38, "Mn 3d": 3, "O 2p": 1, "the rest": 5}, "shares_of_the_highest_filled_state_percent": {"Mn 3d": 62, "N 2p": 19, "O 2p": 5, "C 2p": 4, "H 1s": 1, "the rest": 10}, "shares_of_the_lowest_empty_state_percent": {"C 2p": 52, "N 2p": 39, "Mn 3d": 3, "O 2p": 1, "the rest": 4}}, "structure": {"cell": {"a": 8.27, "b": 9.027, "c": 10.628, "alpha": 95.36, "beta": 92.73, "gamma": 107.25}, "sites": [["Mn", "2i", 0.1692, 0.3942, 0.3167], ["C", "2i", 0.0442, 0.8049, 0.5343], ["C", "2i", 0.0175, 0.7097, 0.9513], ["C", "2i", 0.0483, 0.1374, 0.8741], ["C", "2i", 0.0533, 0.7766, 0.077], ["C", "2i", 0.1541, 0.8617, 0.4287], ["C", "2i", 0.1124, 0.6168, 0.8875], ["C", "2i", 0.1799, 0.1187, 0.9507], ["C", "2i", 0.2063, 0.1874, 0.0758], ["C", "2i", 0.2588, 0.5803, 0.9274], ["C", "2i", 0.2904, 0.4915, 0.8241], ["C", "2i", 0.3383, 0.177, 0.1669], ["C", "2i", 0.4225, 0.6565, 0.3418], ["C", "2i", 0.4442, 0.8605, 0.7267], ["C", "2i", 0.4146, 0.2115, 0.6346], ["C", "2i", 0.4523, 0.0888, 0.162], ["O", "2i", 0.0744, 0.8799, 0.6413], ["O", "2i", 0.0796, 0.3228, 0.4906], ["O", "2i", 0.3527, 0.6104, 0.2321], ["O", "2i", 0.3575, 0.5898, 0.4366], ["N", "2i", 0.0586, 0.5536, 0.7675], ["N", "2i", 0.1099, 0.272, 0.122], ["N", "2i", 0.1687, 0.4786, 0.731], ["N", "2i", 0.3678, 0.272, 0.2763], ["N", "2i", 0.4996, 0.7524, 0.6616], ["H", "2i", 0.0255, 0.0822, 0.7773], ["H", "2i", 0.1365, 0.9711, 0.4041], ["H", "2i", 0.157, 0.7592, 0.1341], ["H", "2i", 0.1259, 0.7762, 0.3452], ["H", "2i", 0.1471, 0.4186, 0.6406], ["H", "2i", 0.2872, 0.8867, 0.4622], ["H", "2i", 0.2582, 0.0495, 0.9147], ["H", "2i", 0.3293, 0.6117, 0.0191], ["H", "2i", 0.3331, 0.889, 0.6923], ["H", "2i", 0.3191, 0.2473, 0.5811], ["H", "2i", 0.3911, 0.4395, 0.8115], ["H", "2i", 0.3664, 0.171, 0.7226], ["H", "2i", 0.4467, 0.685, 0.5758], ["H", "2i", 0.4358, 0.1142, 0.5759], ["H", "2i", 0.4569, -0.001, 0.0893]], "relaxed_in": "r²SCAN+rVV10", "starting_structure": "a measured one from the Crystallography Open Database"}, "ground_state": {"method": "r²SCAN+rVV10", "program": "our DFT code", "energy_above_hull_meV_per_atom": 192, "magnetic_order": "antiferromagnetic", "kind_of_order_is_decided_in_this_method": false}, "notes_on_the_results": {"notes": ["What a shell has below the lowest energy that is counted, as in the 2s bands of N, O and F, is left out, so its count can be short. That limit may run through a band here, so the marks and centres of N 2p and H 1s may depend on it.", "The remaining notes are on the crystal's structure and ground state.", "The crystal's relaxation moved far from the starting structure.", "Its volume ends 7% smaller than in the measured structure from which it began. The calculation leaves out thermal and zero-point expansion.", "The magnetic order is undecided, since the lowest states are too close to rank with confidence.", "The gap depends on the order: in r²SCAN+rVV10 and on the same k-points, another state, with a net moment of 5.0 μB per formula unit, has a gap that is 0.08 eV narrower."]}, "run_times": {"this_property": ["Our DFT code, r²SCAN+rVV10 single point with density of states (80 atoms, 36 k-points, 294-point k-mesh for the density of states, spin-polarised): 15 min on 16 vCPUs (AMD EPYC)."]}}